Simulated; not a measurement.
{"formula": "LaZnGa4", "space_group": "P6/mmm", "property": "relaxed structure and formation energy", "method": {"name": "r²SCAN", "program": "dft", "known_error": "On alloys and other crystals with few anions or none in our tests, it missed measured formation enthalpies by 0.05 eV per atom and volumes by 1.5% on average. Its competing phases and elements may have used any of our builds. Put on one zero, their energies agreed within 0.13 meV per atom in nine of ten, but about one magnetic run in fifty ended in another state."}, "notes": ["A learned potential took the relaxation's first steps, and DFT finished it. No distortion of lower symmetry was looked for, except any that an order of spins or orbitals brings, so the crystal may be unstable against one.", "The hull is built from a list of measured and predicted phases of these elements, in the same method. Most of those were relaxed by a learned potential and then loosely by DFT, which in a few left the potential's cell as it was.", "The states at the Fermi level are averaged over about 0.1 eV.", "The formation energy is relative to double hcp La, hcp Zn and α-Ga.", "Our list of phases has no other structure of this formula, so none was compared."], "values": {"formation_energy_eV_per_atom": -0.401, "energy_above_hull_meV_per_atom": 92, "cohesive_energy_eV_per_atom": 3.19, "band_gap_eV": 0.0, "states_at_fermi_level_per_eV_per_atom": 0.32, "unenhanced_sommerfeld_coefficient_mJ_per_K2_per_mol_of_atoms": 0.76, "density_g_per_cm3": 6.8, "volume_Å3_per_atom": 19.65, "magnetic_order": "none", "dimensions_of_bonding": 3, "is_polar": false, "nearest_neighbours_Å": {"Ga–Ga": 2.59, "Zn–Ga": 2.93, "La–Ga": 3.28}, "neighbours": {"La": "12 Ga at 3.28 Å and 2 Zn at 3.39 Å", "Zn": "12 Ga at 2.93 Å and 2 La at 3.39 Å", "Ga": "4 Ga (3 at 2.59 and 1 at 2.75 Å), 3 Zn at 2.93 Å and 3 La at 3.28 Å"}, "lowest_mixture_of_other_formulas": [{"formula": "LaZnGa3", "space_group": "I4mm", "share_of_atoms": 0.505, "formation_energy_eV_per_atom": -0.589, "structure_is_from": "Alexandria"}, {"formula": "LaGa6", "space_group": "C2/m", "share_of_atoms": 0.424, "formation_energy_eV_per_atom": -0.419, "structure_is_from": "our own calculations"}, {"formula": "LaZn13", "space_group": "Fm-3c", "share_of_atoms": 0.071, "formation_energy_eV_per_atom": -0.249, "structure_is_from": "the Materials Project"}], "energy_above_that_mixture_meV_per_atom": 92}, "structure": {"cell": {"a": 4.48, "c": 6.782}, "sites": [["La", "1a", 0, 0, 0], ["Zn", "1b", 0, 0, 0.5], ["Ga", "4h", "1/3", "2/3", 0.2973]], "relaxed_in": "r²SCAN", "before_relaxation": {"source": "a calculated one from the Open Quantum Materials Database", "space_group": "P6/mmm", "cell": {"a": 4.53, "c": 6.768}, "sites": [["La", "1a", 0, 0, 0], ["Zn", "1b", 0, 0, 0.5], ["Ga", "4h", "1/3", "2/3", 0.2917]]}}, "notes_on_the_results": {"notes": ["No lower state came from starting with parallel or opposed spins."]}, "run_times": {"relaxation_and_ground_state": ["The learned potential PET-MAD, first guess at the structure, which DFT may not use (6 atoms): 20 s on 4 vCPUs (AMD EPYC).", "r²SCAN single point, 8 runs: from 6 s (6 atoms, 384 k-points, light settings) to 11 s (12 atoms, 192 k-points, spin-polarised, light settings) on 4 vCPUs (AMD EPYC), summing to 68 s.", "r²SCAN single point, 2 runs (12 atoms, spin-polarised, light settings): 7 s (192 k-points) and 10 s (256 k-points) on 16 vCPUs (AMD EPYC).", "r²SCAN relaxation (6 atoms, 486 k-points, 4 steps): 10 s on 4 vCPUs (AMD EPYC).", "r²SCAN relaxation (6 atoms, 968 k-points, 4 steps): 7 s on 16 vCPUs (AMD EPYC).", "r²SCAN single point with band energies (6 atoms, 486 k-points, bands at 174 k-points): 12 s on 4 vCPUs (AMD EPYC).", "Together these used 14 vCPU-minutes."]}}